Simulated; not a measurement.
{"property": "core-level binding energies and their shifts (XPS)", "surface": "bare InP(110)", "species": "What this step leaves on the surface.", "step": "Dissociative adsorption, on bare InP(110): MeOH dissociates at a bond to H", "equation": "MeOH → OMe* + H*", "notation": "A star marks what is bound to the surface.", "molecules": ["MeOH, methanol"], "structure_from": "r²SCAN+rVV10 in our DFT code relaxed it, after a search with a learned potential. In that functional the step's energy is -0.48 eV, where a negative one is downhill. That doesn't show that the step occurs, and the product may have lower forms.", "series": ["Core levels after a step on several surfaces: MeOH dissociates at a bond to H, changing the surface", "Core levels after a step on bare InP(110): HY dissociates at a bond to H, changing the molecule HY"], "slab": "The slab was cut from the bulk crystal, with 5 atomic layers and a bare, relaxed back. The lowest 2 are held. Here its cell has 30 In, 30 P, C, O and 4 H in all, on 1.47 nm², which makes 0.68 of the added species per nm².", "definition": "A binding energy is the energy that takes one electron out of that atom's core shell, with the other electrons relaxed and the nuclei held, as in the main line of an X-ray photoelectron spectrum (XPS). It counts from the clean face's vacuum level, with the substrate's own lines held where they are on the clean face, as spectra are aligned in practice. A measured spectrum counts from the sample's Fermi level, and so lies several eV lower, so it's the distances between the lines here, the substrate's included, that compare with one. A shift is this line less the other, so that a positive one is a higher binding energy. Its initial-state part is the change in the depth of the shell's Kohn–Sham level without a hole, and its final-state part is the rest, which is negative where the hole is better screened. Satellites, multiplets and vibrations are left out.", "method": "Plane-wave PAW DFT in VASP 6.6.1, in r²SCAN, HSE06 and PBEsol, all on that one structure, with a cutoff of 450 eV, real-space projectors, Gaussian smearing of 0.05 eV, a shifted 2×2 mesh, and the Coulomb kernel cut off across the vacuum. The PAW files are In_d, P_GW, C, O and H. Each energy is the difference of two self-consistent total energies, with and without the hole (ΔSCF). The hole is spherical and has no spin, and the rest of the core is frozen. The runs have no spin. The electron leaves the slab. Our own classical correction turns the thin slab, with a hole in every cell, into a thick solid with one hole. It treats the hole as a charge in a layered dielectric (after Komsa and Pasquarello, Phys. Rev. Lett. 110, 095505, 2013), whose permittivity is the slab's own answer to a field in r²SCAN. With a hole the bands' fillings are held, with few or no empty bands, so VASP's warnings of too few bands and of their order are expected. The energy is minimised until a step gains under 3 meV, or for at most 16 steps (twice, if those still gain over 30), in PBEsol from the ground state's orbitals, and then in each other functional from the last one's. That aims at the state which grows out of the ground state, though where the hole pulls an empty level down, electrons can drift into it. HSE06 took one point of that mesh, plus r²SCAN's change from there to the whole mesh. Charges are Bader's, from critic2, and count the hole's own. They're only a rough guide to a shift, since a hole makes its atom's basin swell, and the border between two atoms of one element moves easily. So a species' gain of Bader electrons overstates what the hole draws from the slab, most of all where its atom is bonded to the surface. A bond here is a distance within about 0.4 Å of the sum of two covalent radii.", "scale": "The calculation gives only differences, so each functional is made to match one measured line of each element, which no shift depends on: O 1s at 539.9 eV in H2O gas (as given by Ozaki et al., 2016); C 1s at 290.84 eV in CH4 gas (as given by Wang and Chong, 2025); In 3d5/2 at 443.9 eV from the Fermi level in indium (as given by the X-Ray Data Booklet), with HSE06 made to match r²SCAN on InMe3 gas instead; P 2p3/2 at 137.04 eV in PH3 gas (our estimate from the 136.87 eV of Perry et al., 1974, on a later calibration). ", "known_errors": "Our lab check was on bare and ended faces of Si, Ge, diamond and SiC, small organic molecules on Si and Ge, and bare III–V faces. r²SCAN missed 31 measured shifts between two lines of one element in one sample by 0.12 eV on average, or 25% of their mean size (HSE06 by 0.12 eV and PBEsol by 0.14 eV), and by 0.6 at most, and had the right sign in 24 of the 25 of 0.2 eV or more. It missed 6 distances between lines of unlike elements by 0.17 eV on average, or 0.06% (HSE06 by 0.16 eV and PBEsol by 0.24 eV), and by 0.3 at most. In a change of those from one species or surface to another it missed by 0.23 eV, or 25% of the changes' mean size. That met our own marks. It had no case like this one, with such a species on this sort of substrate, so these values' errors may be larger. The scale of In is set in a metallic crystal, and carries over to other materials less well. On such scales r²SCAN's binding energies of gases were off from measurements by -0.1 to +0.1 eV for Sn, -1.2 to -0.3 eV for Ti, -1.1 to -0.3 eV for Cr, +0.3 to +0.4 eV for Fe and +0.2 to +0.9 eV for Co (at most 0.3%), and no other element was tested. A distance between such a line and another element's has that error too, and shifts between like compounds should be surer. On the molecules by which we chose the PAW files, r²SCAN's shifts differed on average from those of all-electron PySCF, whose whole core relaxes, by 0.03 eV for O (2%; 8 molecules; 0.05 eV in the final-state part alone), 0.05 eV for C (1%; 10 molecules; 0.03 eV in the final-state part alone), 0.04 eV for In (2%; 3 molecules; 0.08 eV in the final-state part alone) and 0.25 eV for P (7%; 6 molecules; 0.10 eV in the final-state part alone). In tests on a few insulators and semiconductors, a line moved by 0.03 eV on average and 0.16 at most with the holes twice as far apart, at the same coverage (21 holes, in PBEsol); by 0.03 eV on average and 0.10 at most with a thicker slab (9 holes, in PBEsol); by 0.01 eV on average and 0.08 at most with a finer k-mesh (15 holes, in PBEsol); by 0.03 eV on average and 0.13 at most with a cutoff of 600 eV and exact projectors (9 holes, in r²SCAN). Between our thin slabs of one compound, the distance of the substrate's own lines from each other varies by up to about 0.4 eV (0.7 in SrTiO₃). No shift of a surface species from a free molecule was checked against measurements, and such a one also has the error of the face's vacuum level. The lines are for this coverage, and include the field of the species in the other cells. In three PBEsol tests outside metals, a quarter of the coverage moved a line by 0.14 to 0.37 eV, or 14 to 27% of the species' change to the vacuum level. A line also depends on its structure: bonds 0.02 Å shorter moved one molecule's Hf 4f by 0.22 eV.", "substrate": {"about": "Its own lines are of a hole on one atom near the clean slab's middle, which is only 4 Å under its outermost atoms, moved by their initial-state shifts to the mean of that element's atoms there.", "binding_energy_eV": {"In 3d5/2": {"r²SCAN": 449.21, "HSE06": 449.18, "PBEsol": 449.12}, "P 2p3/2": {"r²SCAN": 133.32, "HSE06": 133.34, "PBEsol": 133.51}}, "electronic_permittivity_in_the_slab's_middle_in_r²SCAN": 10.0, "change_of_the_vacuum_level_from_the_clean_face's_in_r²SCAN_eV": 0.04}, "lines": [{"line": "O 1s", "atom": "O1", "which_is": "O in CH3O, bonded to C, and to In of the surface", "atoms_like_it_with_itself": 1, "bond_lengths_ang": {"C": [1.41], "surface In": [2.02]}, "height_over_the_clean_face's_outermost_heavy_atom_ang": 1.3, "binding_energy_eV": {"r²SCAN": 534.54, "HSE06": 534.45, "PBEsol": 534.7}, "shifts": [{"from": "free MeOH's O bonded to H and C", "eV": {"r²SCAN": -4.56, "HSE06": -4.65, "PBEsol": -4.47}, "initial-state_part_in_r²SCAN_eV": -1.15, "final-state_part_in_r²SCAN_eV": -3.41}], "in_r²SCAN": {"bader_charge_without_and_with_the_hole_e": [-1.17, -0.7], "species'_gain_of_bader_electrons_with_the_hole": 0.31, "correction_for_the_hole's_images_already_included_eV": 2.27}}, {"line": "C 1s", "atom": "C2", "which_is": "C in CH3O, bonded to 3 H and O", "atoms_like_it_with_itself": 1, "bond_lengths_ang": {"H": [1.1, 1.1, 1.1], "O": [1.41]}, "height_over_the_clean_face's_outermost_heavy_atom_ang": 2.4, "binding_energy_eV": {"r²SCAN": 289.98, "HSE06": 289.94, "PBEsol": 289.95}, "shifts": [{"from": "free MeOH's C bonded to 3 H and O", "eV": {"r²SCAN": -2.53, "HSE06": -2.58, "PBEsol": -2.53}, "initial-state_part_in_r²SCAN_eV": -0.52, "final-state_part_in_r²SCAN_eV": -2.01}], "in_r²SCAN": {"bader_charge_without_and_with_the_hole_e": [0.51, -0.54], "species'_gain_of_bader_electrons_with_the_hole": 0.2, "correction_for_the_hole's_images_already_included_eV": 2.45}}, {"line": "In 3d5/2", "atom": "In3", "which_is": "surface In bonded to 3 P, and to O of the species", "atoms_like_it_with_itself": 1, "bond_lengths_ang": {"P": [2.52, 2.55, 2.64], "species O": [2.02]}, "height_over_the_clean_face's_outermost_heavy_atom_ang": -0.2, "binding_energy_eV": {"r²SCAN": 448.88, "HSE06": 448.86, "PBEsol": 448.83}, "shifts": [{"from": "the substrate's own line", "eV": {"r²SCAN": -0.33, "HSE06": -0.32, "PBEsol": -0.29}, "initial-state_part_in_r²SCAN_eV": -0.67, "final-state_part_in_r²SCAN_eV": 0.34}], "in_r²SCAN": {"bader_charge_without_and_with_the_hole_e": [1.18, 1.39], "correction_for_the_hole's_images_already_included_eV": 2.01}}, {"line": "P 2p3/2", "atom": "P4", "which_is": "surface P bonded to H and 3 In", "atoms_like_it_with_itself": 1, "bond_lengths_ang": {"H": [1.42], "In": [2.53, 2.57, 2.64]}, "height_over_the_clean_face's_outermost_heavy_atom_ang": -0.4, "binding_energy_eV": {"r²SCAN": 134.08, "HSE06": 134.09, "PBEsol": 134.16}, "shifts": [{"from": "the substrate's own line", "eV": {"r²SCAN": 0.76, "HSE06": 0.75, "PBEsol": 0.65}, "initial-state_part_in_r²SCAN_eV": 0.3, "final-state_part_in_r²SCAN_eV": 0.46}], "in_r²SCAN": {"bader_charge_without_and_with_the_hole_e": [-0.17, -0.52], "correction_for_the_hole's_images_already_included_eV": 1.97}}], "agreement_of_the_functionals": {"shifts_whose_sign_they_agree_on": 4, "shifts_whose_sign_they_disagree_on": 0, "their_mean_span": "0.10 eV, or 5% of the shifts' mean size"}, "clean_face's_top_atoms'_binding_energies_in_r²SCAN_eV": ["P bonded to 3 In, 0.0 Å deep: 133.15", "In bonded to 3 P, 0.7 Å deep: 449.51"], "structure": {"about": "In Å, with z along the outward normal. The atoms with lines are numbered, and the rest of the species and the slab's nearest atoms follow.", "cell_ang": [[12.486, 0.0, 0.0], [0.0, 11.772, 0.0], [0.0, 0.0, 22.0]], "atoms": ["O1 0.00 0.00 0.00", "C2 0.98 -0.04 1.01", "In3 0.25 1.24 -1.57", "P4 -2.04 2.56 -1.71", "H 0.58 -0.58 1.87", "H 1.89 -0.57 0.68", "H 1.28 0.96 1.36", "H -2.20 3.44 -0.61", "P 2.11 2.92 -1.30", "In -4.33 1.53 -2.02", "P 0.01 -0.23 -3.65", "In -2.06 4.19 -3.70", "P 2.10 -3.01 -1.35"]}, "run_times": ["the ground state of a slab in VASP, in PBEsol and then r²SCAN, with its answer to a field (66 atoms): 716 s on 16 vCPUs (Intel Xeon).", "the ground state of a slab in VASP, in PBEsol and then r²SCAN and then HSE06 (66 atoms): 1,269 s on 16 vCPUs (AMD EPYC).", "a core hole of a slab in VASP, in PBEsol and then r²SCAN, 4 runs (66 atoms): 467 to 500 s each on 16 vCPUs (Intel Xeon).", "a core hole of a slab in VASP, in PBEsol and then r²SCAN and then HSE06, 4 runs (66 atoms): 803 to 1,029 s each on 16 vCPUs (Intel Xeon)."]}